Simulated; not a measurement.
{"formula": "BaRuF6", "space_group": "R-3m", "property": "lattice thermal conductivity", "of": {"temperature_K": 300}, "method": {"name": "harmonic phonons by finite displacements in r²SCAN", "program": "Our DFT code for the forces and phonopy 4.13 for the interpolation, with our own scripts for the force constants and sums", "known_error": "In our tests of r²SCAN, 11 of 136 crystals with a measured structure had an imaginary mode, and in 7 crystals whose lowest mode was at 20i to 73i cm⁻¹, VASP's lay within 9 cm⁻¹ of it."}, "notes": ["Its magnetic state has less symmetry than its space group, as has any distortion that comes with it, which can split modes, and where it makes two kinds of one named point, the softer is listed.", "Wavevectors q are in the reciprocal axes of the conventional cell.", "The remaining notes are on the crystal's structure and ground state.", "r²SCAN can choose the wrong magnetic order, or give one to a crystal that really has none."], "caution": "Some of these results are doubtful; see the notes after them.", "values": {"conductivity_W_per_m_K": null}, "structure": {"cell": {"a": 7.496, "c": 7.205}, "sites": [["Ba", "3a", 0, 0, 0], ["Ru", "3b", 0, 0, 0.5], ["F", "18h", 0.1183, 0.8817, 0.6607]], "relaxed_in": "r²SCAN", "starting_structure": "a calculated one, made by putting other elements into a structure from the Materials Project or the Crystallography Open Database and relaxing it with the learned potential PET-OMat"}, "ground_state": {"method": "r²SCAN", "program": "our DFT code", "energy_above_hull_meV_per_atom": 0, "magnetic_order": "antiferromagnetic"}, "notes_on_the_results": {"notes": ["No conductivity was calculated, since the Boltzmann equation needs every phonon to be real.", "There are imaginary modes at 5 of the 6 wavevectors that were calculated. The lowest calculated mode is 57i cm⁻¹ at q = (1/2, 0, 1/2). It has 76% of its kinetic energy on F and 24% on Ba. F moves furthest. So the crystal would distort at 0 K, unless zero-point motion prevents it. Heat can make such a structure stable, which harmonic phonons can't show.", "The remaining notes are on the crystal's structure and ground state.", "In its magnetic order, a distortion strains the crystal by up to 1.6% and shifts atoms by up to 0.01 Å, which is averaged out in the structure that is given.", "Without a U, the gap in r²SCAN of a compound with moments on an open d shell can be several times too narrow.", "The ground state leaves out spin–orbit coupling, which is strong on Ru, and can change or remove the moments, and with them the order and any gap."]}, "run_times": {"this_property": ["Our DFT code, r²SCAN single point, 69 runs (spin-polarised): from 38 s (16 atoms, 288 k-points) to 3.6 min (32 atoms, 144 k-points) on 16 vCPUs, summing to 2.5 h.", "Our DFT code, PBEsol+U single point, 4 runs (16 atoms, spin-polarised): from 4 s (24 k-points, light settings) to 14 s (40 k-points) on 4 vCPUs (AMD EPYC), summing to 35 s.", "Our DFT code, PBEsol+U single point (16 atoms, 168 k-points, spin-polarised): 16 s on 16 vCPUs (AMD EPYC).", "Our DFT code, PBEsol+U search for the lowest filling of the orbitals, 2 runs (16 atoms, 12 k-points, spin-polarised, light settings): 7 to 34 s each on 4 vCPUs (AMD EPYC).", "Our DFT code, PBEsol+U relaxation (16 atoms, 40 k-points, spin-polarised, 7 steps): 15 s on 16 vCPUs (AMD EPYC).", "Our DFT code, PBEsol+U single point with band energies, 3 runs (16 atoms, 168 k-points, spin-polarised): from 14 s (bands at 37 k-points) to 27 s (bands at 101 k-points) on 16 vCPUs (AMD EPYC), summing to 57 s.", "Our DFT code, PBEsol+U DFPT permittivity and Born charges with their ground state (16 atoms, 60 k-points, further k-points of its own for the field's response, spin-polarised): 87 s on 16 vCPUs (AMD EPYC).", "phonopy, phonon spectrum and thermal properties from given force constants (8 atoms): 2 s on 4 vCPUs (AMD EPYC).", "phonopy, phonon density of states from given force constants (8 atoms): 2 s on 4 vCPUs (AMD EPYC).", "Together these used 41 vCPU-hours."]}}